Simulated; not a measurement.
{"formula": "NiAl2Se4", "space_group": "R-3m", "property": "band gap and magnetic moments under pressure", "method": {"name": "r²SCAN+rVV10, from cells of slightly less and more volume with the shape and atoms relaxed, at 0 K", "program": "dft", "known_error": "In our tests of r²SCAN on nine mostly stiff crystals without moments, the gap's dE/d ln V was on average 1.0 eV from the measured one and its dE/dP 7 meV per GPa, though a soft crystal's error per GPa can be many times that, and those tests say nothing of a magnet's slopes."}, "notes": ["Its molecules, chains or layers are only weakly bound to one another, so the modulus, and any slope per GPa, is rough.", "The remaining notes are on the crystal's structure and ground state.", "Without a U, the gap in r²SCAN+rVV10 of a compound with moments on an open d shell can be several times too narrow.", "r²SCAN+rVV10 can choose the wrong magnetic order, or give one to a crystal that really has none."], "caution": "The crystal's structure or ground state is in some doubt; see the notes after the results.", "values": {"gap_slope_with_pressure_meV_per_GPa": -28.0, "gap_slope_with_log_volume_eV": 1.01, "least_direct_gap_slope_with_log_volume_eV": 1.04, "log_moment_slope_with_log_volume": 0.14, "hydrostatic_bulk_modulus_GPa": 35.9}, "structure": {"cell": {"a": 3.778, "c": 38.196}, "sites": [["Ni", "3a", 0, 0, 0], ["Al", "6c", 0, 0, 0.2395], ["Se", "6c", 0, 0, 0.1226], ["Se", "6c", 0, 0, 0.3001]], "relaxed_in": "r²SCAN+rVV10", "starting_structure": "a calculated one from the Alexandria database"}, "ground_state": {"method": "r²SCAN+rVV10", "program": "dft", "energy_above_hull_meV_per_atom": 9, "band_gap_eV": 1.22, "magnetic_order": "antiferromagnetic"}, "notes_on_the_results": {"notes": ["With 2% less and more volume (steps of 0.02 in ln V), and the shape and atoms relaxed, in the same magnetic order, the pressure changes by +0.81 and −0.62 GPa, which is a bulk modulus of 35.9 GPa. Each 1% of volume changes a by 0.20% and c by 0.60%.", "The r²SCAN+rVV10 gap changes by −22 meV when squeezed and by +18 meV when stretched, so dE/d ln V is 1.01 eV and dE/dP is −28.0 meV per GPa.", "The least direct gap changes by −21 meV when squeezed and by +21 meV when stretched, so its dE/d ln V is 1.04 eV and its dE/dP is −29.0 meV per GPa.", "The integral of the spin density's size, which is 0.26 μB per atom, changes by −0.29% when squeezed and by +0.26% when stretched, so d ln m/d ln V is 0.14.", "The remaining notes are on the crystal's structure and ground state.", "A non-collinear magnetic order, of which none was calculated, is likely to be lower.", "In its magnetic order, a distortion strains the crystal by up to 0.3% and shifts atoms by up to 0.03 Å, which is averaged out in the structure that is given."]}, "run_times": {"this_property": ["r²SCAN+rVV10 relaxation in a fixed cell, 9 runs (28 atoms, 75 k-points, spin-polarised): from 55 s (1 step) to 3.2 min (5 steps) on 16 vCPUs (AMD EPYC), summing to 17 min.", "r²SCAN+rVV10 single point with band energies, 3 runs (28 atoms, 75 k-points, bands at 28 k-points, spin-polarised): 37 to 53 s each on 16 vCPUs (AMD EPYC), summing to 2.3 min.", "Together these used 5.3 vCPU-hours."]}}